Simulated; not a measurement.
{"series": "Capture at the levels of Os_Ga in β-Ga₂O₃", "what_changes": "the charge", "about": "These values are gathered from the members' own records, and the series may have further members that aren't given here. A pair of members is compared in the methods that have both. The methods disagree on it if two put it in opposite orders, each by more than any stated margin, and it's otherwise too close to tell if one is within that margin. Signs are counted likewise. A percentage is null where the mean size is within the margin. Agreement between methods doesn't show that they're right.", "quantities": [{"quantity": "the level above the valence band, in eV", "methods_and_checks": ["DFT, in supercells of 120 to 224 sites, with the screened hybrid HSE06, r²SCAN with 1/ε∞ of exact exchange (DD-r²SCAN), the middle-range hybrid HISS and plain r²SCAN. Each has its own band edges and its own curves, along the line between the two charges' minima. A small v is a vacancy. HSE06's levels passed their lab check, missing 55 measured ones, mostly in Si, Ge and GaN, by 0.13 eV on average (10% of the gap), while HISS's and r²SCAN's failed it. HSE06's differences within a host missed by 0.14 eV, nearly their own mean size, its only three in oxides were about 0.4 eV too shallow, and no gate oxide or silicon nitride was checked."], "members": [{"member": "(+2/+1)", "note": "It lies on site 2 of Ga's 2 kinds (6 O at a mean 2.00 Å in the crystal).", "HSE06": 1.88, "DD-r²SCAN": 2.51, "HISS": 2.33, "r²SCAN": 1.22}, {"member": "(+1/0)", "note": "It lies on site 2 of Ga's 2 kinds (6 O at a mean 2.00 Å in the crystal).", "HSE06": 3.39, "DD-r²SCAN": 4.06, "HISS": 3.95, "r²SCAN": 2.65}], "agreement": {"margin": 0.03, "all methods": {"on_each_member's_sign": {"disagree": 0}, "on_each_pair's_order": {"disagree": 0}}, "DD-r²SCAN against HSE06": {"on_each_member's_sign": {"disagree": 0}, "on_each_pair's_order": {"disagree": 0}, "mean_difference": 0.65, "mean_absolute_difference_as_percent_of_the_mean_size": 24.7, "mean_absolute_difference_in_changes_between_members_as_percent_of_their_mean_size": 2.6}, "HISS against HSE06": {"on_each_member's_sign": {"disagree": 0}, "on_each_pair's_order": {"disagree": 0}, "mean_difference": 0.505, "mean_absolute_difference_as_percent_of_the_mean_size": 19.2, "mean_absolute_difference_in_changes_between_members_as_percent_of_their_mean_size": 7.3}, "r²SCAN against HSE06": {"on_each_member's_sign": {"disagree": 0}, "on_each_pair's_order": {"disagree": 0}, "mean_difference": -0.7, "mean_absolute_difference_as_percent_of_the_mean_size": 26.6, "mean_absolute_difference_in_changes_between_members_as_percent_of_their_mean_size": 5.3}}}, {"quantity": "the mean of the two charges' relaxation energies, in eV", "methods_and_checks": ["DFT, in supercells of 120 to 224 sites, with the screened hybrid HSE06, r²SCAN with 1/ε∞ of exact exchange (DD-r²SCAN), the middle-range hybrid HISS and plain r²SCAN. Each has its own band edges and its own curves, along the line between the two charges' minima. A small v is a vacancy. These missed their lab check: 20 in HSE06, mostly in GaN, were too large by 0.17 eV on average (53% of their mean), as an offset and not a factor, though changes within a host were good to 28%."], "members": [{"member": "(+2/+1)", "note": "It lies on site 2 of Ga's 2 kinds (6 O at a mean 2.00 Å in the crystal).", "HSE06": 0.87, "DD-r²SCAN": 0.93, "HISS": 0.96, "r²SCAN": 0.81}, {"member": "(+1/0)", "note": "It lies on site 2 of Ga's 2 kinds (6 O at a mean 2.00 Å in the crystal).", "HSE06": 0.81, "DD-r²SCAN": 0.86, "HISS": 0.89, "r²SCAN": 0.74}], "agreement": {"margin": 0.03, "all methods": {"on_each_member's_sign": {"disagree": 0}, "on_each_pair's_order": {"disagree": 0}}, "DD-r²SCAN against HSE06": {"on_each_member's_sign": {"disagree": 0}, "on_each_pair's_order": {"disagree": 0}, "mean_difference": 0.055, "mean_absolute_difference_as_percent_of_the_mean_size": 6.5, "mean_absolute_difference_in_changes_between_members_as_percent_of_their_mean_size": 16.7}, "HISS against HSE06": {"on_each_member's_sign": {"disagree": 0}, "on_each_pair's_order": {"disagree": 0}, "mean_difference": 0.085, "mean_absolute_difference_as_percent_of_the_mean_size": 10.1, "mean_absolute_difference_in_changes_between_members_as_percent_of_their_mean_size": 16.7}, "r²SCAN against HSE06": {"on_each_member's_sign": {"disagree": 0}, "on_each_pair's_order": {"disagree": 0}, "mean_difference": -0.065, "mean_absolute_difference_as_percent_of_the_mean_size": 7.7, "mean_absolute_difference_in_changes_between_members_as_percent_of_their_mean_size": 16.7}}}, {"quantity": "the classical barrier to capturing an electron, in eV, where the level is in the gap and the curves give one under 2.5", "methods_and_checks": ["DFT, in supercells of 120 to 224 sites, with the screened hybrid HSE06, r²SCAN with 1/ε∞ of exact exchange (DD-r²SCAN), the middle-range hybrid HISS and plain r²SCAN. Each has its own band edges and its own curves, along the line between the two charges' minima. A small v is a vacancy. These missed their lab check: half of 16 in HSE06 were 0.12 to 2.3 eV where the measured activation energy is under 0.09, so a high one doesn't show that the real capture is slow."], "members": [{"member": "(+2/+1)", "note": "It lies on site 2 of Ga's 2 kinds (6 O at a mean 2.00 Å in the crystal). DD-r²SCAN's, HISS's and r²SCAN's rest on an extended curve."}, {"member": "(+1/0)", "note": "It lies on site 2 of Ga's 2 kinds (6 O at a mean 2.00 Å in the crystal).", "HSE06": 0.0, "HISS": 0.09, "r²SCAN": 0.05}]}, {"quantity": "the classical barrier to capturing a hole, in eV, where the level is in the gap and the curves give one under 2.5", "methods_and_checks": ["DFT, in supercells of 120 to 224 sites, with the screened hybrid HSE06, r²SCAN with 1/ε∞ of exact exchange (DD-r²SCAN), the middle-range hybrid HISS and plain r²SCAN. Each has its own band edges and its own curves, along the line between the two charges' minima. A small v is a vacancy. These missed their lab check: half of 16 in HSE06 were 0.12 to 2.3 eV where the measured activation energy is under 0.09, so a high one doesn't show that the real capture is slow."], "members": [{"member": "(+2/+1)", "note": "It lies on site 2 of Ga's 2 kinds (6 O at a mean 2.00 Å in the crystal).", "r²SCAN": 0.06}, {"member": "(+1/0)", "note": "It lies on site 2 of Ga's 2 kinds (6 O at a mean 2.00 Å in the crystal)."}]}]}